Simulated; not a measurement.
{"formula": "Nb2CAs", "space_group": "P6_3/mmc", "property": "relaxed structure and ground state", "method": {"name": "BEEF-vdW", "program": "VASP 6.6.1", "in_general": "The crystal is relaxed with density functional theory in VASP, a plane-wave PAW code, using BEEF-vdW, a nonlocal van der Waals functional that was trained on molecules, solids and surfaces, with spin. DFT starts from a learned potential's guess (PET-MAD or PET-OMat) where that lies near the starting structure, and from the starting structure too where the guess goes far. A few collinear magnetic orders are tried wherever a moment survives, and the relaxation keeps the starting symmetry unless such an order lowers it. All this is at 0 K, for perfectly ordered crystals, without zero-point energy, spin–orbit coupling or a Hubbard U. VASP gives the energies, forces and stresses, and our own optimiser moves the atoms and the cell, with the stress corrected for the finite cutoff."}, "values": {"volume_Å3_per_atom": 14.49, "density_g_per_cm3": 7.81, "formation_energy_eV_per_atom": -0.616, "band_gap_eV": 0.0, "magnetic_order": "none"}, "structure": {"cell": {"a": 3.338, "c": 12.014}, "sites": [["Nb", "4f", "1/3", "2/3", 0.5939], ["C", "2a", 0, 0, 0], ["As", "2c", "1/3", "2/3", 0.25]], "relaxed_in": "BEEF-vdW", "starting_structure": "a calculated one from the Materials Project", "before_relaxation": {"space_group": "P6_3/mmc", "cell": {"a": 3.357, "c": 11.932}, "sites": [["Nb", "4f", "1/3", "2/3", 0.5947], ["C", "2a", 0, 0, 0], ["As", "2c", "1/3", "2/3", 0.25]]}}, "notes_on_the_results": {"notes": ["Relaxed Nb₂CAs: space group P6_3/mmc, 8 atoms in the primitive cell, 14.49 Å³ per atom, 7.81 g/cm³", "Neighbours: Nb has 3 C at 2.23 Å, 3 As at 2.69 Å and 9 Nb (3 at 2.97 and 6 at 3.34 Å) [NbC₃As₃ octahedron, angles 77 to 97°]. C has 6 Nb at 2.23 Å. As has 6 Nb at 2.69 Å.", "Formation energy: −0.616 eV per atom, from bcc Nb (space group Im-3m), graphite (space group P6_3/mmc) and grey As (space group R-3m).", "Magnetism: no moments. No lower state came from starting with parallel spins.", "Band gap (BEEF-vdW): none, so it is a metal. The density of states at the Fermi level, averaged over about 0.1 eV, is 0.39 per eV per atom."]}, "run_times": {"this_calculation": ["VASP, BEEF-vdW single point, 4 runs (8 atoms): from 40 s (54 k-points, spin-polarised, light settings) to 79 s (576 k-points) on 16 vCPUs, summing to 3.5 min.", "The learned potential PET-OMat, finite-difference Hessian to precondition DFT's relaxation, 2 runs (8 atoms): 10 to 12 s each on 4 vCPUs (AMD EPYC).", "VASP, BEEF-vdW relaxation, 2 runs (8 atoms): 2.3 min (243 k-points, 4 steps) and 4.2 min (576 k-points, 3 steps) on 16 vCPUs (AMD EPYC).", "VASP, BEEF-vdW single point with band energies (8 atoms, 576 k-points, bands at 108 k-points): 86 s on 16 vCPUs (AMD EPYC).", "Together these used 3.1 vCPU-hours."]}}